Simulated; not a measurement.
{"formula": "Pb2NbO2(SeO3)2Cl", "space_group": "P2_1", "property": "doping limits", "method": {"name": "r²SCAN supercells of the charged native defects, at one k-point, corrected for their size, and set against HSE06's band edges", "program": "VASP 6.6.1, with our DFT code for the band edges and the permittivity, and pydefect 0.10.1 for the correction", "known_error": "Where two crystals' limits differed by 0.75 eV or more, the one with the lower value had reached the higher measured carrier density in 26 of 26 p-type pairs, mostly against three oxides, and 36 of 47 n-type ones, and in wide gaps the limits can be too hopeful by 0.7 eV or more."}, "notes": ["A limit is the Fermi level at which the first of these native defects costs nothing, and says nothing of whether a dopant dissolves or is shallow. The growth may be as rich in Cl as the element is at 0 K, and isn't limited by the hot gas.", "The remaining notes are on the crystal's structure and ground state.", "The gap in r²SCAN is typically 20 to 30% too narrow, by our tests."], "structure": {"cell": {"a": 8.656, "b": 5.429, "c": 10.803, "beta": 112.31}, "sites": [["Pb", "2a", 0.1837, 0, 0.202], ["Pb", "2a", 0.3122, 0.4523, 0.5213], ["Nb", "2a", 0.342, 0.4465, 0.9302], ["Se", "2a", 0.1142, 0.9479, 0.7932], ["Se", "2a", 0.483, 0.4443, 0.2715], ["Cl", "2a", 0.1421, 0.9306, 0.4523], ["O", "2a", 0.0918, 0.3998, 0.2654], ["O", "2a", 0.1262, 0.2184, 0.8807], ["O", "2a", 0.1759, 0.7344, 0.923], ["O", "2a", 0.3185, 0.3815, 0.1267], ["O", "2a", 0.3289, 0.505, 0.7648], ["O", "2a", 0.421, 0.6967, 0.3339], ["O", "2a", 0.4383, 0.2198, 0.3672], ["O", "2a", 0.4695, 0.1415, 0.9637]], "relaxed_in": "r²SCAN", "starting_structure": "a measured one from the Crystallography Open Database"}, "values": {"host_band_gap_eV": 3.59, "p_type_limit_above_valence_band_eV": null, "growth_for_these_limits": "the best for each doping"}, "ground_state": {"method": "r²SCAN", "program": "our DFT code", "energy_above_hull_meV_per_atom": 0, "magnetic_order": "none"}, "notes_on_the_results": {"notes": ["The limits are from vacancies of Pb, Nb, Se, Cl and O; the vacancy of a whole SeO₃ ion; interstitial Pb, Nb, Se, Cl and O; the antisites O on Nb, O on Pb, O on Se, Cl on O, Cl on Nb, Cl on Pb, Cl on Se, Nb on O, Nb on Cl, Nb on Pb, Nb on Se, Pb on O, Pb on Cl, Se on O, Se on Cl, Se on Nb, Se on Pb, O on Cl, Pb on Nb and Pb on Se. Of the sites of O, only three were calculated. Net charges are in brackets, with any spin. With its electrons paired, each is taken at its usual charges, or, if it has none, at growing charges of both signs, up to one that is too great for it, and beyond 4 only as far as its ions' full charges lead. Unpaired electrons are tried where one of those states has a level for them. A listed state needn't be the defect's stable one anywhere in the gap, and at a high charge may include carriers that the host traps beside it. No molecular ion was calculated as an interstitial. The supercell has 56 atoms, and its images lie 10.2 Å apart. There, at one mean-value k-point, away from Γ, VASP relaxed 307 defect structures with PBEsol, and then, with r²SCAN, each defect's best at each charge that it held. A relaxation stops, often at its first step in the second functional, once it is predicted to gain under 4 meV more in the first or 8 meV in the second, and that gain is counted. One that runs out of steps may have up to 50 meV left. The size correction (after Kumagai and Oba) uses a static permittivity of 13 to 29 by axis.", "Aligned by the mean electrostatic potential, HSE06's valence-band top lies 0.47 eV below r²SCAN's, and its conduction-band bottom 0.40 eV above r²SCAN's, whose gap is 2.73 eV with the supercell's settings. These values leave out spin–orbit coupling, which hardly changes the ground state's gap. HSE06 can make a gap this wide too narrow, and both limits too hopeful. In our tests the limits were up to 0.7 eV too hopeful in main-group oxides and nitrides, and the gaps fell shortest in salts, while those of titanates and a tantalate were about right. The chemical potentials are bounded by the crystal's competing phases, calculated in our DFT code with r²SCAN at 0 K, and by O₂ at 1000 K and 1 bar, with free energies from CODATA and the NIST-JANAF tables. Any lower form of its own formula is ignored.", "p-type limit: not settled, since the whole cell rearranged around one form of interstitial Pb (4+), one form of Nb on O (7+), one form of Pb on O (4+) and Se on O (6+), which might pin first. The structures that did settle put it at 1.26 eV or more, counted from the valence-band top into the gap. With the Fermi level at that value, the Cl vacancy (+) and Se on Pb (2+) cost nothing. This is with chemical potentials, counted from the elements at 0 K, of −2.08 eV for Pb, −7.37 eV for Nb, −0.29 eV for Se, −1.12 eV for Cl and −1.10 eV for O, in equilibrium with O₂ gas at 1000 K and 1 bar, solid Pb₃(SeO₃)₂Cl₂ (structure by analogy) and solid PbNb₂O₆ from the Materials Project. The limit depends on how stable solid Pb₃(SeO₃)₂Cl₂ really is, for which only a predicted structure was used.", "In that growth, with the Fermi level at the valence-band top, the formation energies, in the order in which the donors would pin it, are −1.26 eV for the Cl vacancy (+), −2.51 eV for Se on Pb (2+), −3.38 eV for Pb on Cl (3+), −2.15 eV for the O vacancy (2+), −3.96 eV for Se on O (4+), −1.95 eV for the SeO₃ vacancy (2+), −4.66 eV for Se on O (5+, spin 1/2), −3.28 eV for Se on Cl (4+, spin 1/2), −5.70 eV for Nb on O (7+), −2.42 eV for Se on Pb (3+, spin 1/2), −0.79 eV for Cl on O (+), −3.93 eV for Se on Cl (5+), −2.32 eV for Se on O (3+, spin 1/2), −1.40 eV for interstitial Pb (2+), −2.75 eV for Se on Pb (4+), −2.72 eV for interstitial Se (4+), −2.62 eV for Pb on O (4+), −1.93 eV for Nb on Pb (3+), −1.85 eV for Se on Cl (3+), −1.82 eV for interstitial Se (3+, spin 1/2), −1.70 eV for Pb on O (3+, spin 1/2), −2.75 eV for interstitial Nb (5+), −2.06 eV for interstitial Pb (4+), −2.47 eV for interstitial Nb (6+, spin 1/2), −0.75 eV for Se on Cl (2+, spin 1/2), −0.68 eV for Se on O (2+), −1.49 eV for Nb on O (5+), −0.88 eV for interstitial Nb (4+, spin 1/2), −0.03 eV for Nb on Se (+), 0.23 eV for Nb on O (4+, spin 1/2), 0.21 eV for Nb on Pb (2+, spin 1/2), 0.27 eV for Pb on O (2+), 0.24 eV for Se on Nb (+), 1.56 eV for Nb on Cl (3+, spin 1/2), 0.68 eV for Se on Cl (+), 2.35 eV for Nb on O (3+), 0.83 eV for interstitial Cl (+), 2.62 eV for Cl on Pb (2+, spin 1/2), 3.67 eV for O on Pb (2+), 4.22 eV for Nb on Cl (2+), 4.55 eV for O on Se (2+), 4.89 eV for Nb on O (2+, spin 1/2), 2.56 eV for Cl on Se (+), 2.56 eV for Pb on Cl (+), 3.46 eV for Cl on Pb (+), 4.02 eV for O on Pb (+, spin 1/2), 5.08 eV for O on Se (+, spin 1/2) and 8.11 eV for Nb on O (+). Where a defect costs more at a greater charge, by these energies it never takes that charge with the Fermi level in the gap. For a lower form of interstitial Nb (5+), interstitial Se (6+), O on Pb (4+), O on Pb (3+), O on Se (4+), Cl on Nb (2+), Cl on Nb (4+), Cl on Pb (3+), a lower form of Nb on O (+), a lower form of Nb on O (3+), a lower form of Nb on O (5+), Nb on O (6+), Nb on Cl (4+) and Nb on Cl (6+) there is only a rough estimate from PBEsol, by which each would pin the Fermi level later. Around the Cl vacancy (+), its 3 nearest Pb (at first 2.89 to 3.15 Å away) move by 0.1 to 0.4 Å outwards, its 4 nearest O (at first 3.18 to 3.45 Å away) move by up to 0.2 Å inwards, and its nearest Se (at first 3.48 Å away) moves by under 0.05 Å on average.", "n-type limit: not settled, since the whole cell rearranged around O on Nb (7−) and one form of Cl on Se (5−), which might pin first. The structures that did settle put it at 0.99 eV or more, counted from the conduction-band bottom into the gap. With the Fermi level at that value, Se on Nb (−) costs nothing. This is with chemical potentials, counted from the elements at 0 K, of −1.96 eV for Pb, −7.00 eV for Nb, 0.00 eV for Se, −1.15 eV for Cl and −1.24 eV for O, in equilibrium with elemental Se, solid Nb₂O₅ from the Materials Project, solid Pb₃(SeO₃)₂Cl₂ (structure by analogy) and solid PbNb₂O₆ from the Materials Project. The limit depends on how stable solid Pb₃(SeO₃)₂Cl₂ really is, for which only a predicted structure was used.", "In that growth, with the Fermi level at the conduction-band bottom, the formation energies, in the order in which the acceptors would pin it, are −0.99 eV for Se on Nb (−), −1.79 eV for the Pb vacancy (2−), −2.58 eV for Pb on Nb (3−), −3.91 eV for the Nb vacancy (5−), −1.56 eV for interstitial O (2−), −3.07 eV for the Se vacancy (4−), −2.87 eV for O on Pb (4−), −1.19 eV for Pb on Se (2−), −2.59 eV for Cl on Se (5−), −0.47 eV for Se on Cl (−), −1.32 eV for Cl on Pb (3−), −1.46 eV for Cl on Se (4−, spin 1/2), −1.27 eV for Cl on Nb (4−), −1.41 eV for O on Nb (5−), −0.79 eV for the Se vacancy (3−, spin 1/2), −0.73 eV for Cl on Se (3−), −0.45 eV for Pb on Nb (2−, spin 1/2), −0.21 eV for O on Cl (−), −0.80 eV for O on Nb (4−, spin 1/2), −0.50 eV for O on Se (4−), −0.11 eV for O on Nb (3−, spin 1), 0.24 eV for O on Se (3−, spin 1/2), 0.20 eV for O on Pb (2−), 0.36 eV for Cl on Nb (3−, spin 1/2), 0.33 eV for Cl on Pb (2−, spin 1/2), 0.38 eV for interstitial Cl (−), 0.45 eV for Pb on Nb (−), 1.36 eV for Se on O (2−), 2.17 eV for Se on O (3−, spin 1/2), 0.84 eV for interstitial O (−, spin 1/2), 1.69 eV for Cl on Se (2−, spin 1/2), 3.49 eV for Se on O (4−), 0.97 eV for the Pb vacancy (−, spin 1/2), 2.07 eV for Cl on Nb (2−), 2.13 eV for O on Se (2−), 2.54 eV for O on Nb (2−, spin 1/2), 1.44 eV for Pb on Se (−, spin 1/2), 1.61 eV for Cl on Pb (−), 2.00 eV for Se on O (−, spin 1/2), 2.73 eV for O on Pb (−, spin 1/2), 2.89 eV for Cl on Se (−), 3.58 eV for O on Se (−, spin 1/2), 11.17 eV for Nb on O (3−), 4.12 eV for Cl on Nb (−, spin 1/2), 10.81 eV for Nb on O (2−, spin 1/2), 5.49 eV for O on Nb (−), 5.68 eV for Pb on Cl (−) and 10.77 eV for Nb on O (−, spin 1). Where a defect costs more at a greater charge, by these energies it never takes that charge with the Fermi level in the gap. For a lower form of O on Nb (5−), a lower form of O on Se (4−), O on Se (6−), Cl on Nb (6−), a lower form of Nb on O (−, spin 1), a lower form of Nb on O (3−), Nb on Cl (2−), Nb on Cl (4−), Pb on O (2−), Pb on O (4−), Pb on Cl (3−) and Pb on Cl (2−) there is only a rough estimate from PBEsol, by which each would pin the Fermi level later. Se on Nb (−) has 3 O at 1.67 to 1.77 Å, where Nb had 5 O at 1.78 to 2.13 Å (of which 2 O are now 2.95 to 3.00 Å away), and lies 0.3 Å off the site, and 2 O atoms have moved 0.8 Å away from the defect's site.", "Interstitial Pb (5+), interstitial Pb (3+), interstitial Se (5+), O on Nb (+), Cl on Se (3+) and Cl on Se (2+) are left out, since each doesn't hold that charge here, and takes electrons from the valence band or from distant atoms. Pb on Cl (2+), the Cl vacancy (−), Se on Cl (3−) and Se on Cl (2−) are left out, since each doesn't hold that charge here, and gives electrons to the conduction band or to distant atoms. Whether a defect holds a charge was tested only in PBEsol or r²SCAN, so a state that is left out might be held with the Fermi level between r²SCAN's band edge and HSE06's. A hole or an electron in a wide orbital that is made of a band's own states is taken to move with that band's edge from r²SCAN to HSE06. The formation energies above include that change, which is 0.47 eV for interstitial Nb (6+, spin 1/2), 0.47 eV for Se on Pb (3+, spin 1/2) and 0.79 eV for Pb on Cl (−)."]}, "run_times": {"this_property": ["Our DFT code, r²SCAN single point (28 atoms, 24 k-points): 23 s on 4 vCPUs (AMD EPYC).", "Our DFT code, r²SCAN single point (28 atoms, 96 k-points): 22 s on 16 vCPUs (AMD EPYC).", "Our DFT code, HSE06 single point with band energies (28 atoms, 30 k-points, bands at 2 k-points): 3.6 min on 32 vCPUs (Intel Xeon).", "Our DFT code, r²SCAN single point with band energies (28 atoms, 50 k-points, bands at 4 k-points): 15 s on 16 vCPUs (AMD EPYC).", "Our DFT code, r²SCAN DFPT Γ-point phonons, permittivity and Born charges with their ground state (28 atoms, 36 k-points, further k-points of its own for the field's response): 2.9 min on 16 vCPUs (AMD EPYC).", "pydefect, finite-size charge corrections, 409 runs: 2 to 4 s each on 4 vCPUs, summing to 18 min.", "Its runs, timed or not, include those on the perfect crystal, and any on an element, but not those behind its hull of competing phases."]}}